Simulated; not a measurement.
{"formula": "BaCrO4", "space_group": "Pnma", "property": "relaxed structure and ground state", "method": {"name": "r²SCAN", "program": "ABINIT 10.8.3", "in_general": "The crystal is relaxed with density functional theory in ABINIT, a plane-wave PAW code, using r²SCAN, a meta-GGA functional, with spin. DFT starts from a learned potential's guess (PET-MAD or PET-OMat) where that lies near the starting structure, and from the starting structure too where the guess goes far. A few collinear magnetic orders are tried wherever a moment survives, and the relaxation keeps the starting symmetry unless such an order lowers it. All this is at 0 K, for perfectly ordered crystals, without zero-point energy, spin–orbit coupling, a Hubbard U or long-range dispersion forces. ABINIT's PAW files are the JTH set, which was made with PBE.", "caveats": ["With this program's PAW files, the formation energies of some oxides, nitrides and fluorides lay 0.04 to 0.07 eV per atom from another program's in tests."]}, "values": {"volume_Å3_per_atom": 15.53, "density_g_per_cm3": 4.51, "formation_energy_eV_per_atom": -2.554, "band_gap_eV": 3.18, "least_direct_gap_eV": 3.21, "magnetic_order": "none"}, "structure": {"cell": {"a": 9.149, "b": 5.535, "c": 7.36}, "sites": [["Ba", "4c", 0.184, 0.25, 0.1551], ["Cr", "4c", 0.0572, 0.25, 0.6948], ["O", "4c", 0.1795, 0.25, 0.5331], ["O", "4c", 0.3901, 0.25, 0.882], ["O", "8d", 0.0817, 0.0092, 0.8224]], "relaxed_in": "r²SCAN", "starting_structure": "a calculated one from the Materials Project", "before_relaxation": {"space_group": "Pnma", "cell": {"a": 9.153, "b": 5.537, "c": 7.364}, "sites": [["Ba", "4c", 0.1839, 0.25, 0.1549], ["Cr", "4c", 0.0573, 0.25, 0.6943], ["O", "4c", 0.1804, 0.25, 0.5324], ["O", "4c", 0.3895, 0.25, 0.8832], ["O", "8d", 0.0817, 0.0083, 0.8226]]}}, "notes_on_the_results": {"notes": ["Relaxed BaCrO₄: space group Pnma, 24 atoms in the primitive cell, 15.53 Å³ per atom, 4.51 g/cm³", "Neighbours: Ba has 12 O at 2.76 to 3.30 Å. Cr has 4 O (2 at 1.63 and 2 at 1.65 Å) [CrO₄ tetrahedron]. O1 has 1 Cr at 1.63 Å and 3 Ba (1 at 2.78 and 2 at 3.17 Å). O2 has 1 Cr at 1.63 Å and 3 Ba (1 at 2.76 and 2 at 3.30 Å). O3 has 1 Cr at 1.65 Å and 3 Ba (1 at 2.83, 1 at 2.86 and 1 at 2.94 Å). The shortest Ba–Cr distance is 3.58 Å.", "Formation energy: −2.554 eV per atom, from bcc Ba (space group Im-3m), antiferromagnetic bcc Cr (space group Im-3m) and O₂ molecules.", "Magnetism: no moments survive from a start with parallel spins.", "Band gap (r²SCAN): 3.18 eV, indirect, from the zone-boundary point k = (0.5, 0, 0.5) to Γ. The least direct gap is 3.21 eV, at Γ. Here k is in the reciprocal axes of the conventional cell."]}, "run_times": {"this_calculation": ["ABINIT, r²SCAN single point, 2 runs (24 atoms): 14 min (18 k-points, spin-polarised, light settings) and 18 min (60 k-points) on 16 vCPUs (AMD EPYC).", "The learned potential PET-OMat, finite-difference Hessian to precondition DFT's relaxation (24 atoms): 11 s on 4 vCPUs (AMD EPYC).", "ABINIT, r²SCAN relaxation (24 atoms, 18 k-points, 5 steps): 24 min on 16 vCPUs (AMD EPYC).", "ABINIT, r²SCAN single point with band energies (24 atoms, 24 k-points, bands at 71 k-points): 23 min on 16 vCPUs (AMD EPYC).", "Together these used 21 vCPU-hours."]}}